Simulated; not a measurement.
{"formula": "Sr2RuO4", "space_group": "I4/mmm", "property": "the elastic constants, and the bulk, shear and Young's moduli, in a hybrid", "method": {"name": "small strains in a hybrid, starting from the crystal as relaxed in HSEsol", "program": "dft", "run_in": "HSEsol", "as_run": ["The DFT code strained the relaxed crystal in HSEsol. Its stresses aren't corrected for its coarse k-mesh, since r²SCAN may not hold this insulator's state."], "in_general": "The crystal is strained slightly along each independent direction, in the hybrid that relaxed it and its own magnetic order. Each cell's atoms are relaxed on a coarse k-mesh, and r²SCAN's change of stress on a fine one corrects for that, except in a magnetic or correlated insulator, or where a strain nearly closes r²SCAN's gap. The moduli are Hill's means at 0 K. The DFT code relaxes the crystal and each strained cell's atoms, and gives the stresses. Our own scripts combine them and fit the constants."}, "caution": "Some of these results are doubtful; see the notes after them.", "structure": {"cell": {"a": 3.839, "c": 12.578}, "sites": [["Sr", "4e", 0, 0, 0.3527], ["Ru", "2a", 0, 0, 0], ["O", "4c", 0, 0.5, 0], ["O", "4e", 0, 0, 0.1617]], "relaxed_in": "HSEsol", "starting_structure": "a measured one from the Crystallography Open Database"}, "values": {"bulk_modulus_in_GPa": 156, "shear_modulus_in_GPa": 81, "Young's_modulus_in_GPa": 208}, "notes_on_the_results": {"notes": ["The DFT code strained the relaxed crystal in HSEsol. Its stresses aren't corrected for its coarse k-mesh, since r²SCAN may not hold this insulator's state.", "Elastic constants in GPa (atoms relaxed under strains of about 1%, x along a and y in the plane of a and b, averaged over magnetic domains): C₁₁ = 331, C₁₂ = 82.0, C₁₃ = 76.0, C₃₃ = 281, C₄₄ = 65.1, C₆₆ = 59.2.", "A polycrystal, by Hill's mean: bulk modulus 156 GPa, shear modulus 81.3 GPa, Young's modulus 208 GPa, Poisson's ratio 0.28."]}, "run_times": {"this_calculation": ["HSEsol relaxation in a fixed cell for the elastic constants, 7 runs (14 atoms, 90 k-points, spin-polarised): from 8.2 min (7 steps) to 1.8 h (17 steps) on 16 vCPUs, summing to 4.9 h."]}}